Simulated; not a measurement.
{"formula": "K2Sn2S5", "space_group": "C2/c", "property": "relaxed structure and ground state", "method": {"name": "r²SCAN", "program": "dft", "spin_orbit_shift_from": {"band gap": "r²SCAN+SOC", "formation energy": "r²SCAN+SOC"}, "in_general": "The crystal is relaxed with density functional theory in a plane-wave PAW code, using r²SCAN, a meta-GGA functional, with spin. DFT starts from a learned potential's guess (PET-MAD or PET-OMat) where that lies near the starting structure, and from the starting structure too where the guess goes far. A few collinear magnetic orders are tried wherever a moment survives, and the relaxation keeps the starting symmetry unless such an order lowers it. All this is at 0 K, for perfectly ordered crystals, without zero-point energy, spin–orbit coupling, a Hubbard U or long-range dispersion forces."}, "values": {"volume_Å3_per_atom": 26.86, "density_g_per_cm3": 3.27, "formation_energy_eV_per_atom": -0.915, "cohesive_energy_eV_per_atom": 3.47, "band_gap_eV": 1.86, "least_direct_gap_eV": 2.1, "formation_energy_with_spin_orbit_eV_per_atom": -0.912, "band_gap_with_spin_orbit_eV": 1.86, "magnetic_order": "none"}, "structure": {"cell": {"a": 11.13, "b": 7.835, "c": 11.678, "beta": 108.29}, "sites": [["K", "8f", 0.2194, 0.166, 0.3168], ["Sn", "8f", 0.0939, 0.3437, 0.9422], ["S", "4e", 0, 0.8166, 0.25], ["S", "8f", 0.0181, 0.368, 0.1171], ["S", "8f", 0.1965, 0.0512, 0.038]], "relaxed_in": "r²SCAN", "starting_structure": "a calculated one from the Materials Project", "before_relaxation": {"space_group": "C2/c", "cell": {"a": 11.124, "b": 7.84, "c": 11.684, "beta": 108.38}, "sites": [["K", "8f", 0.2193, 0.165, 0.3168], ["Sn", "8f", 0.0939, 0.3439, 0.9422], ["S", "4e", 0, 0.8164, 0.25], ["S", "8f", 0.0191, 0.3687, 0.1175], ["S", "8f", 0.1964, 0.0512, 0.0379]]}}, "notes_on_the_results": {"notes": ["Relaxed K₂Sn₂S₅: space group C2/c, 18 atoms in the primitive cell, 26.86 Å³ per atom, 3.27 g/cm³", "Neighbours: K has 8 S at 3.11 to 3.64 Å [1 more S at 4.01 Å]. Sn has 5 S at 2.42 to 2.65 Å [SnS₅ trigonal bipyramid]. S1 has 2 Sn at 2.50 Å (120° apart) and 4 K (2 at 3.59 and 2 at 3.64 Å). S2 has 2 Sn at 2.45 and 2.57 Å (96° apart) and 3 K (1 at 3.11, 1 at 3.37 and 1 at 3.63 Å). S3 has 2 Sn at 2.42 and 2.65 Å (91° apart) and 3 K (1 at 3.17, 1 at 3.31 and 1 at 3.44 Å). The shortest Sn–Sn distance is 3.62 Å and K–Sn 3.87 Å.", "Formation energy: −0.915 eV per atom, from bcc K (space group Im-3m), grey Sn (space group Fd-3m) and orthorhombic S₈ (space group Fddd).", "Magnetism: no moments survive from a start with parallel spins.", "Band gap (r²SCAN): 1.86 eV, indirect, from the zone-boundary point k = (1, 0, 0) to Γ. The least direct gap is 2.10 eV, at Γ. Here k is in the reciprocal axes of the conventional cell.", "Band gap in r²SCAN, with spin–orbit coupling: 1.86 eV, against 1.86 eV without it. With it the least direct gap is 2.10 eV.", "In r²SCAN the coupling raises the formation energy by 0.003 eV per atom, to −0.912."]}, "run_times": {"this_calculation": ["r²SCAN single point, 2 runs (18 atoms): 6 s (16 k-points) and 17 s (24 k-points, spin-polarised) on 4 vCPUs (AMD EPYC).", "r²SCAN single point (18 atoms, 96 k-points): 8 s on 16 vCPUs (AMD EPYC).", "r²SCAN relaxation (18 atoms, 24 k-points, 5 steps): 7 s on 16 vCPUs (AMD EPYC).", "r²SCAN single point with band energies, 2 runs (18 atoms, 24 k-points): 11 s (bands at 54 k-points) and 20 s (bands at 18 k-points) on 16 vCPUs (Intel Xeon).", "r²SCAN single point with band energies, 2 runs (18 atoms, 24 k-points, bands at 8 k-points): 11 s each on 4 vCPUs (AMD EPYC).", "r²SCAN+SOC single point with band energies (18 atoms, 16 k-points, bands at 10 k-points): 12 s on 16 vCPUs (AMD EPYC).", "Together these used 18 vCPU-minutes."]}}